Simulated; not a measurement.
{"formula": "SrCuTiSe3", "space_group": "Cmcm", "property": "refractive index and optical absorption", "method": {"name": "r²SCAN by independent particles, moved to HSE06's gap, without excitons, local fields, phonons or spin–orbit coupling", "program": "dft", "known_error": "We have no test on magnets, and in our tests on 54 other crystals with direct gaps over 1.2 eV, it missed the refractive index measured below the gap by 3% on average."}, "notes": ["HSE06 can hold up moments and open a false gap in a compound that is really a metal, as many with one d electron or a mixed valence are.", "The onsets share the error of HSE06's gap. In our tests on 44 magnetic insulators of 3d metals, HSE06 missed the measured gap, mostly an edge of absorption, by 0.7 eV on average, and was usually too wide.", "Coordinates of k are in the reciprocal axes of the conventional cell.", "The remaining notes are on the crystal's structure and ground state.", "r²SCAN can choose the wrong magnetic order, or give one to a crystal that really has none."], "caution": "Some of these results are doubtful; see the notes after them.", "structure": {"cell": {"a": 3.958, "b": 13.346, "c": 9.928}, "sites": [["Sr", "4c", 0, 0.2442, 0.25], ["Cu", "4c", 0, 0.529, 0.25], ["Ti", "4a", 0, 0, 0], ["Se", "4c", 0, 0.9252, 0.25], ["Se", "8f", 0, 0.3686, 0.5518]], "relaxed_in": "r²SCAN", "starting_structure": "a calculated one from the Alexandria database"}, "values": {"refractive_index_at_long_wavelengths": 2.87, "electronic_permittivity": 8.22, "refractive_index_at_589_nm": 3.17, "refractive_index_at_589_nm_by_polarisation": {"along a": 3.36, "along b": 2.74, "along c": 3.42}, "birefringence_at_long_wavelengths": 0.434, "birefringence_at_589_nm": 0.676, "abbe_number": null, "onset_of_direct_absorption_at_1_per_μm_eV": 1.65, "onset_above_band_gap_eV": 0.32, "onset_of_direct_absorption_at_10_per_μm_eV": 1.76, "direct_absorption_at_589_nm_per_μm": 13, "efficiency_of_an_ideal_solar_cell_0.5_μm_thick_by_direct_absorption_percent": 22.8}, "ground_state": {"method": "r²SCAN", "program": "dft", "energy_above_hull_meV_per_atom": 54, "magnetic_order": "ferromagnetic", "kind_of_order_is_decided_in_this_method": false}, "notes_on_the_results": {"notes": ["Every transition is moved up by 1.13 eV, which makes the least direct gap 1.63 eV, as in HSE06. The band gap in HSE06 is 1.34 eV, and without phonons nothing is absorbed between the two.", "The transition across r²SCAN's least direct gap, at a point near k = (0.19, 0, 0), is forbidden or nearly so: its Kane energy 2|p|²/m is under 0.01 eV. The first transition at that point whose mean Kane energy is 1 eV or more lies 2.07 eV higher.", "Some polarisation reaches 1 per μm at 1.64 eV, and at 1.74 eV all of them do, a spread of 0.10 eV. By axis, it is first reached at 1.69 eV along a, 1.74 eV along b and 1.64 eV along c.", "Up to 9 eV, the mean ε₂, smoothed by 0.1 eV, has peaks of 6.8 at 3.1 eV, 8.3 at 5.9 eV and 6.9 at 8.2 eV.", "Light of 589 nm lies above the direct gap, so the index there is the real part of a complex one, which we haven't tested and which can change fast with the wavelength. The mean index doesn't rise from 656 nm to 486, where it is 3.17 and 3.14, so it has no Abbe number.", "Sunlight (AM1.5G) offers 35.1 mA/cm² above the band gap of 1.34 eV, of which a film 500 nm thick on a mirror, with no reflection at its front, absorbs 24.0 by direct transitions. With only the radiative loss of a perfect absorber with that gap, a film's efficiency would be 22.8%. That is as uncertain as the absorption near the edge.", "The shift exceeds the gap that it corrects, so the strength of the absorption near the edge is uncertain. Where that absorption is strong, the index is uncertain too, even at long wavelengths. In a magnet one shift for all transitions is crude, and those within an ion's own shell, which colour many such crystals, are missing.", "The remaining notes are on the crystal's structure and ground state.", "The magnetic order is undecided, since the lowest states are too close to rank with confidence.", "Without a U, the gap in r²SCAN of a compound with moments on an open d shell can be several times too narrow."]}, "run_times": {"this_property": ["HSE06 single point with band energies (12 atoms, 48 k-points, bands at 7 k-points, spin-polarised): 1.8 min on 16 vCPUs (Intel Xeon).", "r²SCAN single point with independent-particle optics (12 atoms, 160 k-points, 40-point k-mesh for the optics, 160 bands, k·p interpolation between the k-points, spin-polarised): 66 s on 16 vCPUs (Intel Xeon).", "r²SCAN single point with independent-particle optics (12 atoms, 160 k-points, 1 k-point for the optics, 38 empty bands, spin-polarised): 34 s on 16 vCPUs (Intel Xeon).", "Together these used 55 vCPU-minutes."]}}